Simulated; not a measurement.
{"formula": "Ag2MnPuO6", "space_group": "R-3", "property": "refractive index and optical absorption", "method": {"name": "r²SCAN by independent particles, moved to HSE06's gap, without excitons, local fields, phonons or spin–orbit coupling", "program": "dft", "known_error": "In our test on PbTe, whose gap spin–orbit coupling nearly closes, this method falsely made it a solar cell of 28% efficiency."}, "notes": ["Spin–orbit coupling, which is left out, splits a partly filled f shell, and may change the gap and this spectrum markedly.", "HSE06 can hold up moments and open a false gap in a compound that is really a metal, as many with one d electron or a mixed valence are.", "The onsets share the error of HSE06's gap. We have no test on such magnets, and in our tests on four magnetic dioxides of actinides HSE06 missed the measured gap by 0.3 eV on average.", "Coordinates of k are in the reciprocal axes of the conventional cell.", "The remaining notes are on the crystal's structure and ground state.", "A partly filled 5f shell has several states in r²SCAN, and a calculation can end in one that is up to 0.1 eV per atom above the lowest, with another gap and another ranking of the magnetic orders.", "r²SCAN puts the filled 5f levels of plutonium too high and the empty ones too low, so the real gap may be much wider than r²SCAN's, as it was by 1.5 to 2 eV in our tests of three dioxides.", "The ground state's two gaps alone don't show whether spin–orbit coupling has inverted the bands.", "With spin–orbit coupling a gap in r²SCAN is usually too narrow, unless the bands are inverted, so it needn't be nearer the real one than the gap without.", "r²SCAN can choose the wrong magnetic order, or give one to a crystal that really has none."], "caution": "Some of these results are doubtful; see the notes after them.", "values": {"refractive_index_at_long_wavelengths": 3.35, "electronic_permittivity": 11.2, "refractive_index_at_589_nm": 2.99, "refractive_index_at_589_nm_by_polarisation": {"across c": 2.8, "along c": 3.39}, "birefringence_at_long_wavelengths": 0.247, "birefringence_at_589_nm": 0.587, "abbe_number": null, "onset_of_direct_absorption_at_1_per_μm_eV": 1.16, "onset_above_band_gap_eV": 0.04, "onset_of_direct_absorption_at_10_per_μm_eV": 1.46, "direct_absorption_at_589_nm_per_μm": 34, "efficiency_of_an_ideal_solar_cell_0.5_μm_thick_by_direct_absorption_percent": 31.6}, "structure": {"cell": {"a": 5.47, "c": 13.715}, "sites": [["Ag", "6c", 0, 0, 0.25], ["Mn", "3a", 0, 0, 0], ["Pu", "3b", 0, 0, 0.5], ["O", "18f", 0.0169, 0.4288, 0.7461]], "relaxed_in": "r²SCAN", "starting_structure": "a calculated one from the Alexandria database"}, "ground_state": {"method": "r²SCAN", "program": "dft", "energy_above_hull_meV_per_atom": 101, "magnetic_order": "ferromagnetic"}, "notes_on_the_results": {"notes": ["Spin–orbit coupling takes much of r²SCAN's gap, so this spectrum, which lacks it, may be far from the real one.", "Every transition is moved up by 0.86 eV, which makes the least direct gap 1.15 eV, as in HSE06. The band gap in HSE06 is 1.11 eV, and without phonons nothing is absorbed between the two.", "The transition across r²SCAN's least direct gap, at the zone-boundary point k = (0, 0, 1.5), is forbidden or nearly so: its Kane energy 2|p|²/m is under 0.01 eV. No transition at that point up to 3.0 eV higher has a mean Kane energy of 1 eV.", "The polarisations' onsets lie close together: their spread, from where one reaches 1 per μm to where all do, is 0.01 eV.", "Up to 8 eV, the mean ε₂, smoothed by 0.1 eV, has peaks of 13 at 1.8 eV and 8.6 at 3.0 eV.", "Light of 589 nm lies above the direct gap, so the index there is the real part of a complex one, which we haven't tested and which can change fast with the wavelength. The mean index doesn't rise from 656 nm to 486, where it is 3.53 and 2.78, so it has no Abbe number.", "Sunlight (AM1.5G) offers 43.9 mA/cm² above the band gap of 1.11 eV, of which a film 500 nm thick on a mirror, with no reflection at its front, absorbs 41.8. With only the radiative loss of a perfect absorber with that gap, a film's efficiency would be 31.6%. That is as uncertain as the absorption near the edge.", "The shift exceeds the gap that it corrects, so the strength of the absorption near the edge is uncertain. Where that absorption is strong, the index is uncertain too, even at long wavelengths. In a magnet one shift for all transitions is crude, and those within an ion's own shell, which colour many such crystals, are missing. With Pu, spin–orbit coupling could lower the edge by anything from almost nothing to about 1.2 eV, and no value from this spectrum is corrected for that. If p, d or f levels of Pu form a band edge, spin–orbit coupling mixes them, which can brighten a weak or forbidden transition, though not one that parity forbids. r²SCAN misplaces the f levels of Pu, so the transitions from or to them are unreliable.", "The remaining notes are on the crystal's structure and ground state.", "The crystal's relaxation began in space group P-1 with 10 atoms in the primitive cell, and ended within 0.03 Å of the higher symmetry of space group R-3.", "The ground state's moments on plutonium are the spins alone, without the orbital moments that spin–orbit coupling brings. The real moments on plutonium, and their order, may be quite different, or they may vanish."]}, "run_times": {"this_property": ["HSE06 single point with band energies, 2 runs (10 atoms, 4×4×4 k-mesh, bands at 1 k-point, spin-polarised): 90 s to 2.4 min each on 16 vCPUs (Intel Xeon).", "PBEsol+U single point, 6 runs (10 atoms, 3×3×3 k-mesh, spin-polarised): 12 to 90 s each on 4 vCPUs (Intel Xeon), summing to 4.2 min.", "PBEsol+U search for the lowest filling of the orbitals (10 atoms, 3×3×3 k-mesh, spin-polarised, light settings): 4.2 min on 4 vCPUs (Intel Xeon).", "r²SCAN single point with independent-particle optics, 2 runs (10 atoms, 8×8×8 k-mesh, spin-polarised): 20 s (1 k-point for the optics, 29 empty bands) and 4.7 min (45 empty bands, k·p interpolation between the k-points) on 16 vCPUs.", "Together these used 2.9 vCPU-hours."]}}